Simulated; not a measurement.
{"formula": "Y2RuZn6", "space_group": "P-3m1", "property": "Bader charges", "method": {"name": "r²SCAN, with Bader's analysis of the density", "program": "our DFT code", "known_error": "In our tests on over 100 crystals, our DFT code's and VASP's mean charges of an element differed by 0.01 e in the median, and by about 0.3 e at most, in perchlorates, where our DFT code's match a calculation with all the electrons."}, "notes": ["A Bader charge is not an oxidation state: in a salt it's usually smaller, and in an alloy it also counts how the atoms share the space.", "Our own script averages the atoms' charges, and gives any maximum of the density on a bond between two like atoms of a non-metal or metalloid to those atoms.", "Electrons between the atoms, as in an electride, count as an atom's unless the density has a maximum there."], "values": {"mean_charges_e": {"Y": 1.65, "Ru": -1.09, "Zn": -0.37}, "mean_basin_volumes_Å3": {"Y": 15.7, "Ru": 22.8, "Zn": 17.1}}, "structure": {"cell": {"a": 5.616, "c": 5.729}, "sites": [["Y", "2d", "1/3", "2/3", 0.1471], ["Ru", "1a", 0, 0, 0], ["Zn", "6i", 0.1765, 0.8235, 0.6686]], "relaxed_in": "r²SCAN", "starting_structure": "a calculated one from the Alexandria database"}, "ground_state": {"method": "r²SCAN", "program": "our DFT code", "energy_above_hull_meV_per_atom": 29, "magnetic_order": "none"}, "run_times": {"this_property": ["Our DFT code, r²SCAN single point with Bader charges (9 atoms, 675 k-points): 32 s on 4 vCPUs (AMD EPYC)."]}}